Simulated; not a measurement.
{"formula": "Te2Se", "space_group": "P6_3mc", "property": "piezoelectric response", "method": {"name": "r²SCAN+rVV10, from the Berry phases and stresses of strained cells, the Born charges and the vibrations at Γ, at 0 K, with the response to a field in r²SCAN", "program": "dft", "known_error": "In our tests of r²SCAN on three crystals like wurtzite, d₃₃ was 2 to 20% from the measured one, and a soft crystal's coefficients, or those whose electrons' and atoms' parts largely cancel, can be much further off."}, "notes": ["The coefficients are the independent ones of one domain, in Voigt's notation, with x along a and y in the plane of a and b. e is for a held strain, and d for a free crystal.", "The values leave out spin–orbit coupling.", "The remaining notes are on the crystal's structure and ground state.", "Without spin–orbit coupling, a narrow gap in r²SCAN+rVV10 of a compound of Sb, Te, Hg or Tl can be too wide as well as too narrow.", "With spin–orbit coupling a gap in r²SCAN+rVV10 is usually too narrow, so it needn't be nearer the real one than the gap without."], "caution": "Some of these results are doubtful; see the notes after them.", "values": {"largest_longitudinal_e_C_per_m2": 0.92, "largest_longitudinal_d_pC_per_N": 54.5, "largest_shear_d_pC_per_N": 148, "size_of_hydrostatic_d_pC_per_N": 13.6, "largest_longitudinal_g_mV_m_per_N": 101, "largest_thickness_coupling_k2_percent": 4.2, "largest_shear_thickness_coupling_k2_percent": 10.8, "largest_clamped_film_e31f_C_per_m2": 1.62, "largest_harvesting_figure_GPa": 2.8, "e_C_per_m2": {"e15": -1.36, "e31": 0.12, "e33": 0.46}, "d_pC_per_N": {"d15": -148, "d31": -1.5, "d33": 16.6}, "elastic_constants_GPa": {"C11": 67.7, "C12": 23.9, "C13": 15.5, "C33": 30.5, "C44": 9.2}}, "structure": {"cell": {"a": 4.07, "c": 12.738}, "sites": [["Te", "2a", 0, 0, 0], ["Te", "2b", "1/3", "2/3", 0.1472], ["Se", "2b", "1/3", "2/3", 0.7738]], "relaxed_in": "r²SCAN+rVV10", "starting_structure": "a calculated one from the Open Quantum Materials Database"}, "ground_state": {"method": "r²SCAN+rVV10", "program": "dft", "energy_above_hull_meV_per_atom": 56, "magnetic_order": "none"}, "notes_on_the_results": {"notes": ["The longitudinal e is largest in size along any direction 58° from c, at −0.92 C/m². Of that, −0.57 comes from the electrons with the atoms held, and −0.35 from the atoms' shifts, to which the vibration at 67 cm⁻¹ (67% Te and 33% Se, by kinetic energy) gives −0.78.", "A plate's most nearly longitudinal thickness vibration has a coupling k² of up to 4.2%, with the plate's normal along c. Along it, the static permittivity with the cell held is 17.8, and the stiffness against stretching is 30 GPa. A shear thickness vibration's k² is up to 10.8%, with the normal along any direction normal to c. Its motion is along (x, y, z) = (0.00, 0.00, 1.00) if the normal lies along x, with an e of 1.36 C/m² in size and a stiffness at zero field of 9.2 GPa. The static permittivity along that normal is 188.", "In a film that its substrate holds in the plane, the transverse coefficient e₃₁,f, which is the charge on its faces for a stretch in the plane, is up to 1.62 C/m² in size, with the film's normal along any direction 52° from c. With that normal, e₃₁,f is +1.62 C/m² for a stretch along (x, y, z) = (−0.61, 0.00, 0.79) if the normal lies between x and z, against +0.49 for one across that. Of the +1.62, +0.87 comes from the electrons with the atoms held, and +0.75 from the atoms' shifts, to which the vibration at 67 cm⁻¹ (67% Te and 33% Se, by kinetic energy) gives +1.11. The harvesting figure e₃₁,f²/ε is up to 2.8 GPa, with the normal along any direction 38° from c, where e₃₁,f is 1.44 C/m² in size and the film's relative permittivity is 84.2.", "In size, the largest longitudinal d is 54.5 pC/N, along any direction 57° from c. The largest voltage coefficient g of a plate with electrodes on its faces, which is d over the free crystal's permittivity, both along its normal, is 101 mV m/N, along c. The largest shear coefficient of any cut is 148 pC/N in size, with the field along any direction normal to c, and the shear in a plane that contains the field. The hydrostatic coefficient, which is the polarisation that an equal pressure on all sides gives, is 13.6 pC/N in size. For a field along the polar axis, in whichever sense gives the larger result, the least of the three principal strain coefficients is −1.5 pC/N.", "The lowest vibration at Γ, at 20 cm⁻¹, is too near zero to tell whether the crystal would distort.", "The remaining notes are on the crystal's structure and ground state.", "The crystal's relaxation began in space group Cmc2_1 with 6 atoms in the primitive cell, and ended within 0.03 Å of the higher symmetry of space group P6_3mc.", "The crystal lies 56 meV per atom above another structure of this formula, one from our own calculations in space group C2, whose strongest bonds, judged by their lengths, form chains."]}, "run_times": {"this_property": ["r²SCAN+rVV10 finite-difference Γ-point phonons with their ground state (6 atoms, 243 k-points): 77 s on 16 vCPUs (AMD EPYC).", "r²SCAN DFPT permittivity and Born charges with their ground state (6 atoms, 243 k-points, 784-point k-mesh for the density and further k-points of its own for the field's response): 88 s on 16 vCPUs (AMD EPYC).", "r²SCAN+rVV10 single point with Berry-phase polarisation (6 atoms, 484 k-points): 94 s on 4 vCPUs (AMD EPYC).", "r²SCAN+rVV10 single point with Berry-phase polarisation, 6 runs (6 atoms, 484 k-points): 33 to 39 s each on 16 vCPUs (AMD EPYC), summing to 3.7 min.", "Together these used 1.8 vCPU-hours."]}}